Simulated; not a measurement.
{"fragment": "Co(Me-amd)2", "formula": "CoC8H18N4", "covered_by": "N(CH3)2*, 4 in the cell, or 2.6 a nm²", "abbreviations": {"Me-amd": "N,N'-dimethylacetamidinate, C4H9N2"}, "face": "CoSi(100)", "about": "Part of a network of reactions for the thermal atomic layer deposition of CoSi on itself. The slab was cut from the crystal at rev-vdW-DF2's lattice (a = 4.419 Å), and is 7.5 Å thick, with its lowest 50% of atoms held and Co and Si outermost. In rev-vdW-DF2 it had the lowest surface energy, by only 1 to 3%, of 29 endings of 6 low-index faces that aren't polar, each in its smallest cell, at chemical potentials midway between those of the film's equilibria with its two neighbouring solids. In rev-vdW-DF2's tests of this slab with Cl, CO and an adatom, a finer k-mesh than the energies' moved an energy of adsorption by up to 0.008 eV (0.5%), a wider cell (where the site was the same) by 0.005 eV (0.3%), and more held layers by 0.01 eV (0.7%), where the percentages are of those energies' mean size. The clean slab has no moment in rev-vdW-DF2, but r²SCAN+rVV10 has a magnetic state that is 20 meV an atom lower, which isn't used.", "method": "Plane-wave PAW DFT in our DFT code. rev-vdW-DF2 made the structures and vibrations, from starts that learned potentials proposed, and r²SCAN+rVV10, optB88-vdW and RPBE are single points on those structures. optB88-vdW is close kin to rev-vdW-DF2, so their agreement shows little. RPBE has no dispersion, so it binds large fragments too weakly, to the slab and to each other. A star marks what is adsorbed. Energies are electronic, with no zero-point energy unless they say so. PET-MAD ran with D3 dispersion. The slab is Co64Si64, with its lowest 64 atoms held, in a cell of 1.56 nm² by 25 Å, with a dipole correction. Its k-mesh is 2×2 shifted for structures and 2×2 shifted for energies, which are extrapolated from a Gaussian smearing of 0.2 eV. Each energy had a search for lower electronic states. rev-vdW-DF2's also tested for a magnet, and the other methods have spin only where it found one. In a bond or a structure the slab's atoms are marked (s) and the layer's (l), and z is from the slab's highest atom under the layer alone. Atoms count as bonded within 1.22 times the sum of their covalent radii plus 0.1 Å, and hollows of different stacking aren't told apart. Wavenumbers are with the slab held still, so by the reduced mass the stretch of a bond to one of its atoms is too low, by up to about half where that atom is much the lighter. The layer is held still too, so the stretch of a heavy atom's bond to one of its light atoms can be several times too low. The layer's copies are spectators, and whatever the equation names is added to them. Every structure has that same count, which stay whole on the slab but are arranged anew, and its energy is taken against the layer alone, as its own search arranged it, which needn't be the lowest way. What is added can squeeze the spectators into the rest of a small cell, which can cost more than on a wide face at this coverage. Only a metal atom that is added, bare or in a complex, may bond to spectators, and not if one of its ligands is their like. Any other bond to one counts as another species, and so as another step. Whether such a layer would form, or last at a process's temperature, isn't tested here.", "the_layer_alone_in_rev-vdW-DF2": {"copies_by_their_bonds": {"N to 1 Co and 1 Si": 4}}, "known_errors": ["Against 9 binding energies of H, O and small molecules on Ru, Rh and Ir, derived from measurements, the mean absolute error was 0.33 eV (29% of the mean size) in rev-vdW-DF2, 0.49 (43%) in r²SCAN+rVV10, 0.33 (29%) in optB88-vdW and 0.29 (25%) in RPBE. In rev-vdW-DF2, all of them were too strong. RPBE's error is mostly that of NH₃ and two alkanes, which it binds too weakly or not at all. In rev-vdW-DF2, 7 differences between them of over 0.2 eV (0.61 on average) were 25% off, and 100% had the right sign. So rev-vdW-DF2 missed our pass mark (0.2 eV and 25%, with differences under 50% off and 85% right in sign). Trends between faces are barely tested. No measured case had a halogen, a precursor or a large ligand, or was on Mo or a compound.", "In all 26 whole reactions that were checked against tabulated enthalpies (of metal halides, carbonyls and RuO₄), all four methods put the way from the gaseous precursor to the film too far uphill, by a mean 1.6 to 1.9 eV a molecule (47% to 57% of the mean size). Their spread doesn't show this error, and how it's shared among the steps is unknown.", "That check is of clean faces. Among spectators only two values were checked, water's binding among O on Ru and CO's barrier to burning among O on Rh (with 0.44 of a layer, against the measured 0.5), and the mean absolute error was 0.18 eV (20% of the mean size) in rev-vdW-DF2, 0.33 (37%) in r²SCAN+rVV10, 0.18 (21%) in optB88-vdW and 0.27 (30%) in RPBE. These are too few for a pass.", "A lower arrangement may exist. A fragment that is no step's reactant has seldom had such a start.", "Of 161 random states and tops on covered faces, a search twice as long from another seed found one lower by over 0.1 eV for 29 (18%), by 1.12 eV at most, and only a higher one for 25. It found one for 1 of the 2 that had none.", "In 14 random cases with no spin in the narrower cells, VASP's r²SCAN+rVV10 gave the saddles' heights over their two ends within 0.008 eV of this program's on average (1.0% of their mean size), and 0.04 eV at worst."], "search": "The learned potential PET-MAD relaxed 56 starts, and then 32 changes to the lowest. The starts brought the free molecule down onto the layer or into a hole in it, or took its poses from the clean face, so a lower form may lie behind a barrier. One more had DFT's state on the clean face, held while the spectators settled. Another learned potential relaxed the lowest again. DFT relaxed 6 of the proposed structures. The given state is from one that was taken from the path of a step.", "reaction": "Co(Me-amd)2(g) → Co(Me-amd)2*", "its_energy_eV": {"clean": {"rev-vdW-DF2": -4.86, "r²SCAN+rVV10": -4.98, "optB88-vdW": -4.9, "RPBE": -2.43}}, "entrance": "PET-MAD pressed the molecule through the layer onto the slab and lifted it off in several ways, and DFT relaxed only the highest point of the lowest one or two, with the height of its centre held and springs that keep its bonds from stretching far, which can raise it. A point whose layer then moved by over 0.8 Å is passed over, so the easiest way in may be lower. It lay 3.6 Å from the slab, and at -0.41 eV against the free molecule in rev-vdW-DF2. So no clear barrier over the gas was seen, but the potential may hide one further in. The layer moved by up to 0.3 Å in that relaxation, so a point further in may lie higher.", "in_rev-vdW-DF2": {"bonded": "Co to 2 Co and 2 Si; N to 1 Co (×2); N to 1 Si", "bonded_on_the_clean_face": "Co to 3 Co and 2 Si; N to 1 Co (×2); N to 1 Si", "bonds_to_the_slab_Å": {"Co1–Si(s)": [2.2, 2.23], "Co1–Co(s)": [2.48, 2.69], "N6–Co(s)": [1.98], "N21–Si(s)": [1.89], "N27–Co(s)": [1.95]}, "own_bonds_Å": {"C2–N6": 1.46, "N6–C7": 1.35, "C7–C8": 1.52, "Co1–N12": 1.97, "C7–N12": 1.32, "N12–C13": 1.45, "C17–N21": 1.46, "N21–C22": 1.33, "C22–C23": 1.5, "Co1–N27": 2.01, "C22–N27": 1.37, "N27–C28": 1.48}, "bader_charge_e": -1.07, "bader_charges_e": {"Co1": 0.12, "C2": 0.31, "N6": -1.08, "C7": 1.01, "C8": 0.01, "N12": -1.14, "C13": 0.34, "C17": 0.32, "N21": -1.35, "C22": 0.94, "C23": 0.02, "N27": -1.05, "C28": 0.3}, "work_function_eV": {"the_layer_alone": 3.68, "with_it": 2.93}, "to_the_nearest_spectators_Å": ["H15–H(l) 1.95", "H18–H(l) 2.24", "H14–H(l) 2.27"]}, "notes": ["Each method takes the free molecule at its own lowest spin, with 1 unpaired electron in rev-vdW-DF2, but 3 in r²SCAN+rVV10. On the surface they all began from rev-vdW-DF2's spin, so one that favours another may bind it too weakly, by up to several tenths of an eV."], "notes_on_the_results": {"doubts": ["Co(Me-amd)2* on the clean face has a moment, but r²SCAN+rVV10 would make the whole slab a magnet. So that method ran without spin, and its energy includes rev-vdW-DF2's change with spin, of -0.06 eV."]}, "run_times": ["a search for a fragment's layers with the learned potential PET-MAD (218 atoms): 4,322 s on 16 vCPUs (AMD EPYC).", "anneals by molecular dynamics, and relaxations with a learned potential, and not DFT (164 atoms): 59 s on one shared H100.", "relaxations with a learned potential, and not DFT, 2 runs (164 to 195 atoms): 1 to 3 s each on one shared H100.", "rev-vdW-DF2 relaxation of a slab in our DFT code, 10 runs (164 to 195 atoms): 173 to 1,611 s each on 16 vCPUs (AMD EPYC, Intel Xeon).", "rev-vdW-DF2 single point on a slab in our DFT code, with a search for lower electronic states, 7 runs (164 to 195 atoms): 67 to 1,512 s each on 16 vCPUs (AMD EPYC, Intel Xeon).", "a search for a fragment's poses with the learned potential PET-MAD (159 atoms): 3,220 s on 16 vCPUs (AMD EPYC).", "a search for a fragment's poses among spectators with the learned potential PET-MAD (195 atoms): 4,055 s on 16 vCPUs (Intel Xeon).", "a search for spectators' places around a held fragment with the learned potential PET-MAD (195 atoms): 684 s on 16 vCPUs (Intel Xeon).", "r²SCAN+rVV10 single point on a slab in our DFT code, with a search for lower electronic states, 4 runs (164 to 195 atoms): 299 to 1,730 s each on 16 vCPUs (AMD EPYC, Intel Xeon).", "optB88-vdW single point on a slab in our DFT code, with a search for lower electronic states, 4 runs (164 to 195 atoms): 68 to 815 s each on 16 vCPUs (AMD EPYC, Intel Xeon).", "RPBE single point on a slab in our DFT code, with a search for lower electronic states, 4 runs (164 to 195 atoms): 42 to 1,901 s each on 16 vCPUs (AMD EPYC).", "rev-vdW-DF2 force constants of an adsorbate by finite differences in our DFT code, 6 runs (195 atoms): 990 to 1,795 s each on 16 vCPUs (AMD EPYC).", "rev-vdW-DF2 relaxation with a molecule's height held in our DFT code, with the learned potential PET-MAD choosing the steps, 2 runs (195 atoms): 1,071 to 2,337 s each on 16 vCPUs (AMD EPYC, Intel Xeon)."]}